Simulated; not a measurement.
{"formula": "Y2Mg3Al2", "space_group": "Cmmm", "property": "orbital make-up of the electronic states", "method": {"name": "r²SCAN, with Löwdin's projections of the states", "program": "our DFT code", "known_error": "In our tests on 61 crystals, our DFT code and VASP agreed within 0.05 eV on a centre and 1 point on a share nine times in ten, but another choice of orbitals often changes a share by 10 to 60% of itself, and typically moves a centre by 0.1 eV, or by 0.3 for an early metal's d and 0.7 for a metal's p."}, "notes": ["Our DFT code projects the states on free atoms' orbitals, made orthogonal by Löwdin's method, and our own script averages over energy, so counts and shares are approximate.", "A shell's centre is the mean energy of the middle 80% of its filled states, over all its element's atoms, and its marks are the means around their 10% and 90% points. Its count includes its share of the bonds, so a formally empty shell has one too.", "Energies are from the Fermi level, and states are counted down to −17 eV. A shell may have gaps between its marks, so its centre is a mean and needn't be a level. Weight in a distant band can pull a mark far out, and the centre too.", "Densities of states are of both spins, and are converged to about 5%, except beside narrow peaks and in dips. Those at the Fermi level are averaged over about 0.1 eV, so beside a steep edge they take in its tail.", "The rest of the states lies in shells that aren't named, such as most elements' outer s, or in no orbital, as between the atoms. Most metals' empty p shells aren't projected on, so their neighbours' counts and shares take in part of that weight.", "The d shell of Y is wide enough to take in part of the neighbours' states, so its weight in the filled states and at the Fermi level can be too high."], "structure": {"cell": {"a": 4.44, "b": 21.441, "c": 3.509}, "sites": [["Y", "4i", 0, 0.1628, 0], ["Mg", "2a", 0, 0, 0], ["Mg", "4j", 0, 0.4247, 0.5], ["Al", "4j", 0, 0.2834, 0.5]], "relaxed_in": "r²SCAN", "starting_structure": "a calculated one from the Alexandria database"}, "values": {"filled_shells": {"Y 4d": {"electrons_per_atom": 2.5, "centre_eV": -1.58, "lower_mark_eV": -4.5, "upper_mark_eV": -0.3}, "Al 3p": {"electrons_per_atom": 2.4, "centre_eV": -2.4, "lower_mark_eV": -5.5, "upper_mark_eV": -0.6}}, "states_at_the_fermi_level_per_eV_per_atom": 0.47, "mean_states_per_eV_per_atom_in_ranges_from_the_fermi_level": {"−1.5 to 0 eV": 0.58, "−0.3 to 0 eV": 0.53, "0 to 0.3 eV": 0.45, "0 to 1.5 eV": 0.57}, "shares_at_the_fermi_level_percent": {"Y 4d": 51, "Al 3p": 14, "the rest": 35}, "states_at_the_fermi_level_per_eV_per_atom_of_its_element": {"Y 4d": 0.84, "Al 3p": 0.24}}, "ground_state": {"method": "r²SCAN", "program": "our DFT code", "energy_above_hull_meV_per_atom": 54, "magnetic_order": "none"}, "notes_on_the_results": {"notes": ["Within 1.5 eV of the Fermi level the density of states, per eV and atom and averaged over about 0.1 eV, is highest (0.71) at −0.35 eV. Within 1.5 eV of the Fermi level it is lowest (0.44) at +0.15 eV."]}, "run_times": {"this_property": ["Our DFT code, r²SCAN single point with density of states (7 atoms, 640 k-points, 4,275-point k-mesh for the density of states): 19 s on 16 vCPUs (AMD EPYC)."]}}